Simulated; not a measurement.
{"formula": "Y2Ni3PdSi4", "space_group": "P-4m2", "property": "optical response and colour of a metal", "method": {"name": "r²SCAN", "program": "dft", "known_error": "In our tests on 21 metals, its reflectance near 633 nm missed the measured one by 4 percentage points in the median, but by 19 to 28 in copper, TiN and AuAl₂, and in an earlier test by 38 in VN."}, "notes": ["The spectrum is that of independent particles, without local fields or spin–orbit coupling. The free electrons' damping isn't calculated, but taken as 0.1 eV. The transitions between bands are smeared by 0.1 eV, and their lifetimes, which would smooth peaks and dips, are left out.", "A reflectance is a flat surface's at normal incidence, and the colour is that of its mirror reflection in daylight. They and ε are means over polarisations. The film is free-standing and has that mean ε, and the sunlight is AM1.5G. The sphere is far smaller than the wavelength, and a value for a range is a mean over photon energy.", "The lowest plasmon is taken as the first energy at which ε₁ rises through zero with an ε₂ under 2, or under 5 if that zero is sharp. The strongest peak of energy loss can lie far higher. Over 8 eV ε₁ often grazes zero, so the plasmon can be many eV wide, and another zero could have counted. Its energy hasn't been tested against measurement."], "values": {"unscreened_plasma_energy_of_free_electrons_eV": 4.94, "least_unscreened_plasma_energy_over_polarisations_eV": 4.18, "polarisation_of_plasmon_and_onset": "across c", "lowest_plasmon_eV": 17.38, "interband_onset_eV": null, "reflectance_percent": {"450 nm": 44, "550 nm": 46, "633 nm": 50, "650 nm": 51}, "permittivity_at_633_nm": {"ε1": -1.8, "ε2": 13}, "interband_ε2": {"0.5 eV": 35, "0.75 eV": 27, "1 eV": 23, "1.25 eV": 21, "1.5 eV": 18, "2 eV": 12, "3 eV": 11, "5 eV": 7.9}, "plasmonic_quality_−ε1/ε2_at_633_nm": 0.14, "colour_CIELAB": {"L*": 74, "a*": 4, "b*": 3, "C*": 5}, "sunlight_absorbed_by_an_opaque_piece_percent": 43, "daylight_through_a_10_nm_film_percent": 35, "width_of_hyperbolic_range_eV": 0.0, "absorption_of_a_small_sphere_in_water_um2_per_um3": {"400 to 700 nm": 19, "700 to 1350 nm": 7.3}, "mean_interband_ε2_from_800_to_2500_nm": 24}, "structure": {"cell": {"a": 3.974, "c": 9.618}, "sites": [["Y", "2g", 0, 0.5, 0.2577], ["Ni", "1a", 0, 0, 0], ["Ni", "2g", 0, 0.5, 0.6214], ["Pd", "1b", 0.5, 0.5, 0], ["Si", "1c", 0.5, 0.5, 0.5], ["Si", "1d", 0, 0, 0.5], ["Si", "2g", 0, 0.5, 0.8601]], "relaxed_in": "r²SCAN", "starting_structure": "a calculated one from the Alexandria database"}, "ground_state": {"method": "r²SCAN", "program": "dft", "energy_above_hull_meV_per_atom": 11, "magnetic_order": "none"}, "notes_on_the_results": {"notes": ["The free electrons' plasma energy is 4.94 eV (5.3 across c and 4.2 along c). The plasmon is given for light polarised across c, where the crystal conducts best. That polarisation's ε₁ first rises through zero at 1.88 eV, but with an ε₂ of 13 that is too damped to count as a plasmon. The lowest zero that is sharp, or has little loss, is the plasmon at 17.38 eV.", "For light polarised across c, the ε₂ of the transitions between bands is already over 1 at 0.3 eV, the lowest energy that is looked at, so no onset is given. A clear window, in which it stays under 1 just above the plasmon, is looked for only where the plasmon lies under 5 eV.", "At 633 nm, by axis, ε is 0.81 + 13i across c and −7.2 + 13i along c. Depending on the polarisation, it reflects 45% across c and 60% along c, a contrast of 15 points.", "The absorption of a small sphere of it in water has no strong, clear peak between 0.5 and 5 eV, but rises to 49 μm² per μm³ by 5 eV. The sphere's plasmon needs ε₁ near −3.5 and a small ε₂.", "From 4.80 eV to 5.55 eV, ε₁ is negative for one polarisation and positive for another, and that is the widest of several such stretches. But to count as hyperbolic it has to be larger in size than ε₂ in both, and no such range is 0.05 eV wide. Within that stretch it comes nearest at 4.88 eV, where ε is 1.6 + 7.6i across c and −0.47 + 8.7i along c."]}, "run_times": {"this_property": ["r²SCAN single point with independent-particle optics (10 atoms, 384 k-points, 192-point k-mesh for the optics, 135 bands, k·p interpolation between the k-points): 91 s on 4 vCPUs (AMD EPYC)."]}}